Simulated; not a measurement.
{"formula": "CdGe2O5", "space_group": "P-1", "property": "band gap under pressure", "method": {"name": "r²SCAN, from cells of slightly less and more volume with the shape and atoms relaxed, at 0 K", "program": "dft", "known_error": "In our tests of r²SCAN on nine mostly stiff crystals without moments, the gap's dE/d ln V was on average 1.0 eV from the measured one and its dE/dP 7 meV per GPa, though a soft crystal's error per GPa can be many times that."}, "notes": ["The remaining notes are on the crystal's structure and ground state.", "The gap of an oxide of Zn, Cd, In or tetravalent Sn in r²SCAN is often half the real one."], "values": {"gap_slope_with_pressure_meV_per_GPa": 54.4, "gap_slope_with_log_volume_eV": -6.68, "least_direct_gap_slope_with_log_volume_eV": -7.75, "hydrostatic_bulk_modulus_GPa": 123}, "structure": {"cell": {"a": 5.347, "b": 5.537, "c": 6.925, "alpha": 105.39, "beta": 102.05, "gamma": 106.88}, "sites": [["Cd", "2i", 0.3384, 0.6894, 0.2326], ["Ge", "1a", 0, 0, 0], ["Ge", "1b", 0, 0, 0.5], ["Ge", "2i", 0.3136, 0.6802, 0.749], ["O", "2i", 0.0645, 0.6765, 0.8799], ["O", "2i", 0.0848, 0.9441, 0.2513], ["O", "2i", 0.2767, 0.3546, 0.6006], ["O", "2i", 0.2907, 0.8734, 0.5878], ["O", "2i", 0.3767, 0.2199, 0.0503]], "relaxed_in": "r²SCAN", "starting_structure": "a calculated one from the Materials Project"}, "ground_state": {"method": "r²SCAN", "program": "dft", "energy_above_hull_meV_per_atom": 7, "band_gap_eV": 2.45, "magnetic_order": "none"}, "notes_on_the_results": {"notes": ["With 2% less and more volume (steps of 0.02 in ln V), and the shape and atoms relaxed, the pressure changes by +2.67 and −2.24 GPa, which is a bulk modulus of 123 GPa. Each 1% of volume changes a by 0.49%, b by 0.10% and c by 0.41%, and the angles too.", "The r²SCAN gap changes by +133 meV when squeezed and by −134 meV when stretched, so dE/d ln V is −6.68 eV and dE/dP is 54.4 meV per GPa.", "The least direct gap changes by +155 meV when squeezed and by −155 meV when stretched, so its dE/d ln V is −7.75 eV and its dE/dP is 63.1 meV per GPa."]}, "run_times": {"this_property": ["r²SCAN relaxation in a fixed cell, 11 runs (16 atoms, 245 k-points): from 26 s (1 step) to 78 s (6 steps) on 16 vCPUs (AMD EPYC), summing to 8.1 min.", "r²SCAN single point with band energies, 3 runs (16 atoms, 60 k-points, bands at 107 k-points): 10 to 12 s each on 16 vCPUs (AMD EPYC), summing to 32 s.", "Together these used 2.3 vCPU-hours."]}}